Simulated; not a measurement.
{"formula": "Ba2VN3", "space_group": "Cmcm", "property": "relaxed structure and formation energy", "method": {"name": "r²SCAN", "program": "dft", "known_error": "On compounds other than oxides and halides in our tests, it missed measured formation enthalpies by 0.06 eV per atom and volumes by 1.6% on average. Its competing phases and elements may have used any of our builds. Put on one zero, their energies agreed within 0.13 meV per atom in nine of ten, but about one magnetic run in fifty ended in another state."}, "notes": ["A learned potential took the relaxation's first steps, and DFT finished it. No distortion of lower symmetry was looked for, except any that an order of spins or orbitals brings, so the crystal may be unstable against one.", "The hull is built from a list of measured and predicted phases of these elements, in the same method. Most of those were relaxed by a learned potential and then loosely by DFT, which in a few left the potential's cell as it was.", "In our tests the cohesive energies of 22 transition metals missed by 0.4 eV per atom on average, and a compound carries its elements' errors in proportion.", "A label such as N1 counts that element's sites, in the structure's order.", "The formation energy is relative to bcc Ba, bcc V and N₂ molecules.", "The gap in r²SCAN is typically 20 to 30% too narrow, by our tests."], "structure": {"cell": {"a": 12.032, "b": 6.5, "c": 5.849}, "sites": [["Ba", "8g", 0.1498, 0.272, 0.25], ["V", "4c", 0, 0.8258, 0.25], ["N", "4a", 0, 0, 0], ["N", "8g", 0.1256, 0.6825, 0.25]], "relaxed_in": "r²SCAN", "before_relaxation": {"source": "a guess, made by putting other elements into another crystal's structure, and relaxing or resizing it with learned potentials", "space_group": "Cmcm", "cell": {"a": 12.016, "b": 6.491, "c": 5.87}, "sites": [["Ba", "8g", 0.1501, 0.27, 0.25], ["V", "4c", 0, 0.8247, 0.25], ["N", "4a", 0, 0, 0], ["N", "8g", 0.1263, 0.6805, 0.25]]}}, "values": {"formation_energy_eV_per_atom": -1.233, "energy_above_hull_meV_per_atom": 66, "cohesive_energy_eV_per_atom": 5.09, "band_gap_eV": 1.12, "gap_is_direct": false, "least_direct_gap_eV": 1.22, "density_g_per_cm3": 5.34, "volume_Å3_per_atom": 19.06, "magnetic_order": "none", "dimensions_of_bonding": 3, "is_polar": false, "nearest_neighbours_Å": {"V–N": 1.78, "Ba–N": 2.68}, "neighbours": {"Ba": "6 N at 2.68 to 2.95 Å", "V": "4 N (2 at 1.78 and 2 at 1.85 Å) [VN₄ tetrahedron, angles 105 to 117°]", "N1": "2 V at 1.85 Å (180° apart) and 4 Ba at 2.92 Å", "N2": "1 V at 1.78 Å and 4 Ba (1 at 2.68, 1 at 2.76 and 2 at 2.95 Å)"}, "shortest_distances_of_other_pairs_Å": {"Ba–V": 3.41, "Ba–Ba": 3.6, "V–V": 3.7}, "lowest_mixture_of_other_formulas": [{"formula": "BaVN2", "space_group": "Cmce", "share_of_atoms": 0.5, "formation_energy_eV_per_atom": -1.288, "structure_is_from": "the Materials Project"}, {"formula": "Ba4VN4", "space_group": "P-1", "share_of_atoms": 0.375, "formation_energy_eV_per_atom": -1.036, "structure_is_from": "the Materials Project"}, {"formula": "BaN2", "space_group": "C2/c", "share_of_atoms": 0.125, "formation_energy_eV_per_atom": -0.68, "structure_is_from": "the Materials Project"}], "energy_above_that_mixture_meV_per_atom": -116}, "notes_on_the_results": {"notes": ["Through its 6 N, Ba shares edges with 5 Ba and 3 V, and corners with 8 Ba (Ba–N–Ba 96 to 180°) and 2 V. Through its 4 N, V shares edges with 6 Ba, and corners with 4 Ba and 2 V (V–N–V 180°).", "The crystal lies 66 meV per atom above another structure of this formula, one from the Materials Project in space group Cmce. That structure has a formation energy of −1.299 eV per atom and 18.4 Å³ per atom, and is listed with 24 atoms in its primitive cell. On its own mesh of k-points, that structure's gap is 1.8 eV in r²SCAN. The Materials Project or the COD lists a sample in that space group.", "The relaxed crystal is itself among the listed phases, one built by analogy with a form of Mg₂VN₃.", "No moments survive from a start with parallel spins.", "The band gap is indirect, from a point near k = (1, 0.31, 0) to the zone-boundary point k = (1, 0, 0). At their nearest, the two edges' k-points lie 0.30 Å⁻¹ apart. The least direct gap lies at a point near k = (1, 0.09, 0). Here k is in the reciprocal axes of the conventional cell."]}, "run_times": {"relaxation_and_ground_state": ["The learned potential PET-OMat, first guess at the structure, which DFT may not use (12 atoms): 10 s on 4 vCPUs (AMD EPYC).", "r²SCAN single point, 2 runs (12 atoms): 12 s (48 k-points, spin-polarised) and 19 s (200 k-points) on 4 vCPUs (Intel Xeon).", "r²SCAN relaxation (12 atoms, 48 k-points, 5 steps): 12 s on 4 vCPUs (Intel Xeon).", "r²SCAN single point with band energies, 3 runs (12 atoms, 48 k-points): from 9 s (bands at 14 k-points) to 26 s (bands at 63 k-points) on 4 vCPUs (Intel Xeon), summing to 45 s.", "Together these used 6.5 vCPU-minutes."]}}